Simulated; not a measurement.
{"formula": "SrGeI4", "space_group": "C2/m", "property": "band gap", "method": {"name": "HSE06, without phonons or spin–orbit coupling, but for the values that name the coupling", "program": "dft", "known_error": "In our tests on 31 oxides and halides of Zn, Cd, Ga, In, Ge, Sn or Sb, HSE06's gap was nearly always narrower than the measured one, by 0.55 eV on average."}, "notes": ["HSE06's band edges were sought on its k-mesh, at points where the ground state's bands lie at or near their edges, and where its own levels pointed to a narrower gap. So a place that symmetry doesn't fix is usually taken from those bands, and is only rough.", "The change that spin–orbit coupling makes to the gap is from HSE06 made self-consistent with it.", "Coordinates of k are in the reciprocal axes of the conventional cell."], "values": {"band_gap_eV": 2.97, "gap_type": "indirect", "valence_top_at": "near k = (0.05, 0.26, 0.09)", "conduction_bottom_at": "zone-boundary point k = (1, 0, 0)", "least_direct_gap_eV": 3.22, "least_direct_gap_at": "zone-boundary point k = (1, 0, −0.5)", "band_gap_with_spin_orbit_eV": 2.84, "least_direct_gap_with_spin_orbit_eV": 3.06}, "structure": {"cell": {"a": 16.024, "b": 4.453, "c": 7.866, "beta": 120.06}, "sites": [["Sr", "2a", 0, 0, 0], ["Ge", "2d", 0, 0.5, 0.5], ["I", "4i", 0.1254, 0, 0.4802], ["I", "4i", 0.3707, 0, 0.0598]], "relaxed_in": "r²SCAN+rVV10", "starting_structure": "a calculated one from the Alexandria database"}, "ground_state": {"method": "r²SCAN+rVV10", "program": "dft", "energy_above_hull_meV_per_atom": 29, "band_gap_eV": 2.52, "band_gap_with_spin_orbit_eV": 2.4, "magnetic_order": "none"}, "run_times": {"this_property": ["HSE06 single point with band energies, 2 runs (6 atoms): 6 s (16 k-points, bands at 3 k-points) and 21 s (45 k-points, bands at 8 k-points) on 16 vCPUs.", "HSE06+SOC single point with band energies (6 atoms, 16 k-points, bands at 3 k-points): 80 s on 16 vCPUs (Intel Xeon).", "Together these used 29 vCPU-minutes."]}}